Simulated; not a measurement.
{"formula": "SrCu(SeO3)2", "space_group": "C2/c", "property": "surface energy and band edges", "of": {"face": "(1 0 0)", "termination": "O, with Se at 0.41 Å beneath it as cut"}, "method": {"name": "r²SCAN on a slab, with HSE06 for the band edges that are marked so", "program": "dft", "known_error": "Magnets with a gap are untested, and on ten faces of other crystals ionisation energies were on average 0.8 eV too low in r²SCAN and 0.4 eV off in HSE06, and up to 1.7 and 1.1 too low."}, "notes": ["The slab was started in the crystal's magnetic order, and no other was tried at the face.", "The band edges are the crystal's own, and leave out the face's states in the gap.", "The moments are sizes, for each element's outermost atoms, however deep those lie. Each is within a sphere whose radius is about 0.4 of its atom's shortest bond, so a change in that bond at the face changes the value by that alone.", "The cut breaks 5.2 Sr–O (2.61 Å) bonds per nm², for the two new faces together.", "The slab's atoms weren't shaken in DFT, so any distortion that orders the orbitals at the face may have been missed. In our tests with a U on six faces whose ions have a choice of orbitals, shaking lowered two surface energies, by 12 and 23%.", "The slab is bare and stoichiometric. A learned potential (PET-OMat) chose its cut and starting positions, from which r²SCAN relaxed it, with its middle held. A reconstruction may have been missed.", "The remaining notes are on the crystal's structure and ground state.", "r²SCAN can choose the wrong magnetic order, or give one to a crystal that really has none."], "caution": "The crystal's structure or ground state is in some doubt; see the notes after the results.", "values": {"surface_energy_J_per_m2": 0.21, "ionisation_energy_eV": 6.21, "electron_affinity_eV": 4.4, "ionisation_energy_hse06_eV": 7.28, "electron_affinity_hse06_eV": 3.25, "gap_at_face_eV": 1.65, "filled_surface_states_above_valence_top_eV": 0.16, "tensile_surface_stress_averaged_over_directions_N_per_m": 0.5, "outer_atoms_move_out_from_slab_middle_A": {"O": -0.18}, "moment_within_spheres_of_topmost_atoms_μB": {"Cu": 0.66}, "their_moment_within_spheres_in_the_crystal_μB": {"Cu": 0.66}}, "structure": {"cell": {"a": 8.007, "b": 5.135, "c": 14.915, "beta": 90.34}, "sites": [["Sr", "4e", 0, 0.0541, 0.25], ["Cu", "4a", 0, 0, 0], ["Se", "8f", 0.146, 0.4968, 0.4071], ["O", "8f", 0.0251, 0.293, 0.0823], ["O", "8f", 0.0495, 0.2058, 0.8957], ["O", "8f", 0.1971, 0.4381, 0.3006]], "relaxed_in": "r²SCAN", "starting_structure": "a measured one from the Crystallography Open Database", "slab": {"atoms": 200, "thickness_A": 20.0, "surface_cell": {"a": 10.27, "b": 14.92, "gamma": 90.0}}}, "ground_state": {"method": "r²SCAN", "program": "dft", "energy_above_hull_meV_per_atom": 0, "magnetic_order": "antiferromagnetic"}, "notes_on_the_results": {"notes": ["The remaining notes are on the crystal's structure and ground state.", "Without a U, the gap in r²SCAN of a compound with moments on an open d shell can be several times too narrow."]}, "run_times": {"this_property": ["The learned potential PET-OMat, first guess at the structure, which DFT may not use (40 atoms): 13 s on 4 vCPUs (Intel Xeon).", "The learned potential PET-OMat, screening and relaxations of candidate slabs, 6 runs: from 8 s (at most 96 atoms) to 9.6 min (at most 200 atoms, 9 faces) on 16 vCPUs, summing to 25 min.", "r²SCAN relaxation in a fixed cell, 5 runs (4 k-points, spin-polarised, cell with vacuum): from 3.7 min (120 atoms, 5 steps) to 16 min (120 atoms, 19 steps) on 16 vCPUs (AMD EPYC), summing to 44 min.", "r²SCAN relaxation in a fixed cell (200 atoms, 6 k-points, spin-polarised, cell with vacuum, 9 steps): 17 min on 32 vCPUs (AMD EPYC).", "r²SCAN single point, 12 runs (spin-polarised): from 20 s (40 atoms, 24 k-points) to 11 min (200 atoms, 4 k-points, cell with vacuum) on 16 vCPUs, summing to 40 min.", "r²SCAN single point (200 atoms, 6 k-points, spin-polarised, cell with vacuum): 8.3 min on 32 vCPUs (AMD EPYC).", "r²SCAN single point with band energies, 3 runs (spin-polarised): from 18 s (40 atoms, 18 k-points, bands at 1 k-point) to 18 min (200 atoms, 4 k-points, bands at 14 k-points, cell with vacuum) on 16 vCPUs (AMD EPYC), summing to 28 min.", "r²SCAN single point with band energies (200 atoms, 6 k-points, bands at 14 k-points, spin-polarised, cell with vacuum): 19 min on 32 vCPUs (AMD EPYC).", "HSE06 single point with band energies (40 atoms, 18 k-points, bands at 2 k-points, spin-polarised): 1.7 min on 32 vCPUs (AMD EPYC).", "HSE06 single point, 2 runs (120 atoms, 2 k-points, spin-polarised, cell with vacuum): 1.9 to 3.9 h each on 32 vCPUs.", "HSE06 single point, out of memory (120 atoms, 4 k-points, spin-polarised, cell with vacuum): 31 s on 16 vCPUs (AMD EPYC).", "Together these used 249 vCPU-hours.", "These runs were for 3 cuts of its faces together."]}}